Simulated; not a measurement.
{"formula": "AgMg2AlTe4", "space_group": "I-42m", "property": "point defect", "of": {"defect": "interstitial H"}, "method": {"name": "r²SCAN+rVV10 supercell at one k-point, searched from several starting structures in PBEsol, corrected for its size, and set against HSE06's band edges", "program": "VASP 6.6.1, with our DFT code for the band edges and the permittivity, and pydefect 0.10.1 for the correction", "known_error": "Hydrogen's levels were 0.07 eV from measured ones on average in eight semiconductors; formation energies were 0.5 eV off for Schottky and Frenkel pairs, nearly all in halides, and a like calculation of neutral oxygen vacancies was 0.8 eV off."}, "notes": ["Charges from +1 to −1 were calculated, in a supercell of 48 atoms whose images lie 11.9 Å apart. There, at one mean-value k-point, away from Γ, VASP relaxed ten defect structures with PBEsol, and then, with r²SCAN+rVV10, the best at each charge that the defect held. A relaxation stops, often at its first step in the second functional, once it is predicted to gain under 4 meV more in the first or 8 meV in the second, and that gain is counted. One that runs out of steps may have up to 50 meV left. The size correction (after Kumagai and Oba) uses a static permittivity of 8.0 to 8.1 by axis.", "H₂ is taken as no richer than at 1000 K and 1 bar, and all else is at 0 K.", "Only its likeliest places were calculated, so a lower one may have been missed. Only the nearest neighbours are listed, so longer bonds may be left out. HSE06 often makes so wide a gap too narrow, by a few tenths of an eV or, in the widest, by over 2 eV, so levels may lie further from one edge or both than is given, and one just inside the true gap may be missed. The edges' error also passes into the formation energies of charged states, and of those with a shallow or localised carrier.", "The remaining notes are on the crystal's structure and ground state.", "r²SCAN+rVV10 puts Cu's and Ag's filled d levels too high, so such a compound's gap is typically 0.6 to 1.1 eV too narrow, and can close.", "With spin–orbit coupling a gap in r²SCAN+rVV10 is usually too narrow, so it needn't be nearer the real one than the gap without."], "structure": {"cell": {"a": 6.402, "c": 12.414}, "sites": [["Ag", "2a", 0, 0, 0], ["Mg", "4d", 0, 0.5, 0.25], ["Al", "2b", 0, 0, 0.5], ["Te", "8i", 0.2378, 0.2378, 0.3794]], "relaxed_in": "r²SCAN+rVV10", "starting_structure": "a calculated one from the Alexandria database"}, "values": {"host_band_gap_eV": 2.68, "stable_charges": [1, -1], "transition_levels": [{"charges": "+1/-1", "above_valence_band_eV": 1.14, "below_conduction_band_eV": 1.54}], "formation_energy_with_fermi_level_at_valence_band_top_eV": {"+1": 0.75, "-1": 3.03}, "formation_energy_with_fermi_level_in_mid_gap_eV": 1.69, "growth_for_these_energies": {"favours_the_defect": "most", "chemical_potentials_from_elements_at_0_K_eV": {"H": -0.71}, "in_equilibrium_with": ["H₂ gas at 1000 K and 1 bar"]}}, "ground_state": {"method": "r²SCAN+rVV10", "program": "our DFT code", "energy_above_hull_meV_per_atom": 6, "magnetic_order": "none"}, "notes_on_the_results": {"notes": ["Aligned by the mean electrostatic potential, HSE06's valence-band top lies 0.31 eV below r²SCAN+rVV10's, and its conduction-band bottom 0.07 eV above r²SCAN+rVV10's, whose gap is 2.30 eV with the supercell's settings. These values leave out spin–orbit coupling, which narrows the ground state's gap by 0.19 eV. Unless it is said below, a deep level stays put while those edges move, so its depth changes by that edge's shift.", "The level (+1/−1) takes more than one electron at once (negative U), and there the charge 0 lies 0.46 eV higher with its hole self-trapped (and its self-interaction taken out).", "At a charge of +1, it has 1 Te at 1.74 Å and 1 Ag at 1.96 Å. At a charge of −1, it has 1 Al at 1.69 Å, and one Al atom has moved 0.8 Å towards it.", "The following capture's numbers are only for information, and aren't settled, since one of its two states is never stable. At a charge of 0 the defect can capture an electron from the conduction-band bottom, which frees 1.99 eV. The atoms then move, by 9.3 amu^½ Å in mass-weighted distance, and give 0.46 eV to phonons, so the emission peaks at 1.53 eV. Of that relaxation, 0.10 eV is the correction for the cell's size, mostly for the ions' polarisation beyond it. The motion and its forces are only those within the cell. By the forces that set off that motion, the phonons' mean energy is 20 meV, and so the Huang–Rhys factor is 24. That makes the band 0.22 eV wide at half its height in the cold, and 0.37 eV at 300 K. The two states' parabolas cross 1.3 eV up, which is the classical barrier to capture without light. Any error in HSE06's gap passes into these energies. This capture is at the level (0/−1), 0.68 eV above the valence-band top and 1.99 eV below the conduction-band bottom. That isn't among the levels above, since the state at a charge of 0 misses being stable by 0.46 eV where it comes nearest. In that state the hole traps itself. 59% of its orbital is on one Te, with 11% on one Ag nearby. The Te's 2 bonds to Mg, of 2.73 Å, lengthen by 0.05 Å, its bond to Ag, of 2.76 Å, lengthens by 0.03 Å, and its bond to Al, of 3.12 Å, lengthens by 0.90 Å. The Te moves 0.53 Å relative to those neighbours.", "With the Fermi level at the valence-band top, the formation energy is 2.35 eV at a charge of 0. By these runs that charge is never stable."]}, "run_times": {"this_property": ["Our DFT code, r²SCAN single point, 2 runs (8 atoms): 10 s (36 k-points) and 26 s (147 k-points) on 4 vCPUs.", "Our DFT code, r²SCAN single point with band energies, 3 runs (8 atoms): from 5 s (75 k-points, bands at 4 k-points) to 17 s (36 k-points, bands at 39 k-points) on 4 vCPUs (Intel Xeon 6975P-C), summing to 30 s.", "Our DFT code, HSE06 single point with band energies (8 atoms, 75 k-points, bands at 3 k-points): 78 s on 16 vCPUs (AMD EPYC).", "Our DFT code, r²SCAN DFPT Γ-point phonons, permittivity and Born charges with their ground state (8 atoms, 75 k-points, 7×7×7 k-mesh for the density and further k-points of its own for the field's response): 43 s on 16 vCPUs (AMD EPYC).", "pydefect, finite-size charge corrections, 18 runs: 2 to 3 s each on 4 vCPUs (AMD EPYC), summing to 41 s.", "Its runs, timed or not, include those on the perfect crystal, and any on an element, but not those behind its hull of competing phases."]}}